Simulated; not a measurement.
{"material": "rutile TiO₂ with 2 Al for Ti and 1 O vacancy in 8 formula units, in the lowest arrangement found, as a (101) film strained 50% of the way to the lattice of RuO₂", "wanted": "its permittivity, soft modes and gap, as a capacitor's dielectric", "series": ["rutile TiO₂ with n times 2 Al for Ti and 1 O vacancy, in the lowest arrangement found, as a (101) film strained 50% of the way to the lattice of RuO₂: the share changes", "rutile TiO₂ with 2 Al for Ti and 1 O vacancy in 8 formula units, in the lowest arrangement found, as a (hkl) film strained 50% of the way to the lattice of RuO₂: the film's plane changes", "rutile TiO₂ with 2 Al for Ti and 1 O vacancy in 8 formula units, in the lowest arrangement found, as a (101) film strained 50% of the way to the lattice of an electrode: the electrode changes", "rutile TiO₂ with 2 Al for Ti and 1 O vacancy in 8 formula units, in the lowest arrangement found, as a (101) film strained towards the lattice of RuO₂: the share of the misfit changes"], "method": "Plane-wave PAW DFT in VASP 6.6.1 (a patched build, r10), at 0 K and without spin, in a neutral periodic cell, Ti₆Al₂O₁₅. It has a cutoff of 600 eV, mostly the GW potentials, a correction for Pulay stress, and 16 k-points, moved a quarter of a step off Γ. The learned potential PET-MAD relaxed all 16 distinct arrangements of the added and missing atoms, and the film keeps the stress-free cell's. It then searched for distortions from 33 shaken starts, and PBEsol relaxed its lowest 2 minima and went on from the lowest. The arrangements had two searches, of which the second and longer favoured symmetric ones, and replaced the first only if PBEsol put it 3 meV per formula unit lower. As the cell repeats, its added Al atoms form endless sheets of sites under 4.7 Å apart. Each functional relaxed the atoms and the lattice itself, and went on downhill wherever a vibration at Γ was unstable, alone or with a strain, whose stiffness was taken from the learned potential. So only distortions with this cell's period were tried. The film is a bulk cell with no surfaces, which can stretch and shear out of its plane. Its strain is counted from the stress-free cell's lattice in the same functional, with the shear that its dopants' order gives it, and is positive in tension. The electrode gives only its lattice, which is relaxed in that functional without spin. The misfit is between the two crystals' lattices, each averaged to its ideal phase's symmetry. Force constants are by central differences: along all 66 directions in PBEsol, and along the soft and polar ones (9 in r²SCAN+rVV10 and 10 in the LDA) in the others, with PBEsol's between the rest. Optical permittivities and Born charges are by perturbation theory, which VASP doesn't have for meta-GGAs. So each permittivity that is labelled r²SCAN+rVV10 has that functional's structure and forces, but PBEsol's optical part and Born charges on that structure. For fields of 1 MV/cm, the atoms are relaxed at fixed strain under the field's forces on their zero-field Born charges, with the symmetry that the field leaves. Gaps are on a finer mesh through Γ. A hybrid's is for the r²SCAN+rVV10 structure, as PBEsol's gap there plus the hybrid's change from it on a coarse mesh. The dielectric-dependent hybrid is PBE0 with its share of exact exchange set to 1 over PBEsol's mean optical permittivity there.", "definitions": "Permittivities are relative and at fixed strain, for one domain with classical ions at 0 K, and have no part from moving walls, hopping defects or carriers. a, b and c are the conventional axes of the ideal rutile structure, as this cell deforms them. Where it shears them, values along a, b and c are along the three perpendicular directions that lie nearest to them. A mean is a third of the trace. A numerical range is for every force constant being 0.1 eV/Å² stiffer or softer, and a permittivity is given as over a value where a direction that carries a dipole is too flat to resolve. The permittivity between two fields is the change in electric displacement over the change in field, each applied to the relaxed cell. An axis's soft mode is the lowest transverse vibration that gives at least a tenth of the ions' permittivity along it, or else the one that gives most. Where several give about a tenth, a slight change in the forces can change which that is. Even with no strain, a film's plane can split equal vibrations, and so their share. A negative frequency is an imaginary one. A polar distortion is one that allows a polarisation which the ions on their ideal sites wouldn't, and may be only a dopant's off-centring. Shifts are from the nearest ideal sites, less the anions' mean shift. Their polarisation has no part from the electrons, and includes that of the atoms that move around a dopant or vacancy, which isn't ferroelectricity. Space groups hold within 0.012 Å, and coordinations are Hoppe's effective ones. A cell's framework is the bonds of the cations on Ti's sites, up to 1.3 times each one's mean length. The cell counts as its phase while it keeps most of the ideal framework's bonds, gains few others, and keeps roughly its shape, so it may be tilted, distorted, or rebuilt around a dopant.", "known_errors": ["Against measurements, where the first method is judged by marks that were set beforehand. In these checks alone, a cell with any polar distortion counts as having a 1/ε of 0, since none of the measured crystals is ferroelectric.", "1/ε of rutile, anatase, SnO₂ and GeO₂ at room temperature, in r²SCAN+rVV10, PBEsol and the LDA: 7 values are off by a mean 27%, 31% and 21%, or with signs −23%, −31% and −19% (mark 20%). That misses.", "1/ε of rutile, titanates and BaZrO₃ under 50 K, in r²SCAN+rVV10, PBEsol and the LDA: 6 values are off by a mean 32%, 49% and 31%, or with signs −27%, −49% and −2.7% (mark 20%). That misses.", "1/ε between undoped oxides or their axes, in r²SCAN+rVV10, PBEsol and the LDA: 20 changes are off by 23%, 24% and 26% of their mean size (mark 50%); the sign is right in 20, 20 and 20 of 20 (mark 80%). That passes. Scored again afterwards, with each polar cell's own permittivity: 20 changes are off by 24%, 26% and 26% of their mean size; the sign is right in 20, 19 and 20 of 20.", "1/ε with doping or alloying, in rutile, perovskites and MgO, where Al in rutile has only a sign, in r²SCAN+rVV10, PBEsol and the LDA: 7 changes are off by 132%, 122% and 136% of their mean size (mark 50%); the sign is right in 8, 5 and 7 of 10 (mark 80%). That misses. Scored again afterwards, with each polar cell's own permittivity: 7 changes are off by 62%, 72% and 63% of their mean size; the sign is right in 8, 6 and 7 of 10.", "Anatase's soft mode under strain, with no measurement on strained rutile, in r²SCAN+rVV10, PBEsol and the LDA: 3 changes are off by 113%, 121% and 62% of their mean size (mark 50%); the sign is right in 3, 3 and 3 of 3 (mark 100%). That misses.", "SrTiO₃'s permittivity between ±1 MV/cm at room temperature, from a fit that is probably extrapolated, and which of two directions in rutile a field lowers more, in r²SCAN+rVV10, PBEsol and the LDA: 1 value is off by 39%, 54% and 17%, or with signs 39%, 54% and 17% (mark 30%); the sign is right in 1, 1 and 1 of 1 (mark 100%). That misses.", "Undoped oxides' soft modes at room temperature, in r²SCAN+rVV10, PBEsol and the LDA: 11 values are off by a mean 17%, 27% and 15%, or with signs −14%, −27% and −9% (mark 15%). That misses.", "Lattice constants from rutile to RuO₂, IrO₂ and SnO₂, in r²SCAN+rVV10, PBEsol and the LDA: 6 changes are off by 10%, 17% and 16% of their mean size (mark 20%); the sign is right in 6, 6 and 6 of 6 (mark 100%). That passes.", "Undoped oxides' lattice constants at room temperature, in r²SCAN+rVV10, PBEsol and the LDA: 12 values are off by a mean 0.2%, 0.3% and 1.2%, or with signs −0.2%, −0.3% and −1.2% (mark 0.5%). That passes.", "Undoped oxides' optical permittivity, which for the first method is PBEsol's on its structure, in r²SCAN+rVV10, PBEsol and the LDA: 7 values are off by a mean 15%, 16% and 15%, or with signs 15%, 16% and 15% (mark 10%). That misses.", "Undoped oxides' gaps, mostly optical ones, in HSE06, the dielectric-dependent hybrid, r²SCAN+rVV10, PBEsol and the LDA: 18 values are off by a mean 8%, 6%, 29%, 42% and 40%, or with signs −2.6%, 3.0%, −29%, −42% and −40% (mark 10%); 11 changes are off by 38%, 20%, 38%, 48% and 43% of their mean size (mark 50%); the sign is right in 10, 11, 10, 9 and 10 of 11 (mark 80%). That passes.", "Undoped rutile TiO₂ is much too soft here. Its permittivity in r²SCAN+rVV10 is about 270 along a and 440 along c, against a measured 90 and 167 at room temperature, and 115 and 251 at 4 K (Samara and Peercy). So it probably turns polar too readily with strain or dopants. In PBEsol even the stress-free crystal distorts, by its vibration at (½, ½, ¼), which the real one doesn't.", "A ferroelectric cell's permittivity is that of one frozen domain. So a dopant or strain that makes it more polar can lower it here, and yet raise it at room temperature, by bringing the Curie point nearer. No such permittivity has a check against measurements.", "A finer k-mesh moved a soft mode's force constant by up to 0.1 eV/Å² in rutile, anatase and SrTiO₃, which is about 3% of a permittivity of 100, and 30% of one of 1,000. Equivalent axes can differ by as much. Four cases were repeated whole on finer meshes, which moved their gaps by under 1%.", "In the first 63 repeats in Quantum ESPRESSO, with other potentials, PBEsol's 1/ε differed by a median 3%. Soft crystals differed more: KTaO₃'s permittivity was about 330 here and 2,500 there, and BaO's 109 and 75.", "A doped cell is one arrangement, and not an average over them. So the arrangement, and the cell's shape, can decide the sign of a change, and of a trend with the share.", "The learned potential slightly favours polar forms. Of the first 135 cells that were searched again from another seed, two ended lower, by 1 and 4 meV per formula unit. "], "doubts": ["Some of these results are doubtful; see the notes after them."], "static_permittivity_normal_to_the_film": {"r²SCAN+rVV10": 59.1, "PBEsol": 67.0, "LDA": 58.9}, "static_permittivity_along_a_b_c": {"r²SCAN+rVV10": [30.3, 29.5, 67.1], "PBEsol": [30.1, 29.3, 76.8], "LDA": [32.4, 31.5, 66.6]}, "mean_static_permittivity": {"r²SCAN+rVV10": 42.3, "PBEsol": 45.4, "LDA": 43.5}, "principal_static_permittivities": {"r²SCAN+rVV10": [28.0, 31.3, 67.7], "PBEsol": [29.0, 29.7, 77.5], "LDA": [27.7, 35.8, 67.0]}, "optical_permittivity_along_a_b_c": {"PBEsol on the r²SCAN+rVV10 structure": [5.62, 5.57, 6.52], "PBEsol": [5.57, 5.51, 6.48], "LDA": [5.68, 5.63, 6.56]}, "normal to the film": {"static_permittivity's_numerical_range": {"r²SCAN+rVV10": [57.8, 60.4], "PBEsol": [65.3, 68.9], "LDA": [57.7, 60.2]}, "permittivity_between_fields_of_±1_MV_per_cm": {"r²SCAN+rVV10": 58.4, "PBEsol": 65.9, "LDA": 58.2}, "polarisation_gained_in_each_field_uC_per_cm2": {"r²SCAN+rVV10": [4.98, 5.19], "PBEsol": [5.52, 5.97], "LDA": [4.98, 5.15]}, "energy_stored_in_each_field_J_per_cm3": {"r²SCAN+rVV10": [2.44, 2.58], "PBEsol": [2.68, 2.98], "LDA": [2.45, 2.57]}}, "soft_mode_along_a_b_c_per_cm": {"r²SCAN+rVV10": [276, 276, 130], "PBEsol": [265, 265, 128], "LDA": [271, 271, 123]}, "its_share_of_the_ions'_permittivity": {"r²SCAN+rVV10": [0.16, 0.15, 0.2], "PBEsol": [0.18, 0.15, 0.36], "LDA": [0.1, 0.11, 0.11]}, "the_cell's_lowest_and_highest_optical_vibration_per_cm": {"PBEsol": [92, 853]}, "gap_eV": {"r²SCAN+rVV10": 2.57, "PBEsol": 2.18, "LDA": 2.14, "HSE06": 3.81, "dielectric-dependent hybrid": 3.78}, "dielectric-dependent_hybrid's_share_of_exact_exchange": 0.169, "space_group": {"r²SCAN+rVV10": "P1, whose arrangement is itself polar", "PBEsol": "P1, whose arrangement is itself polar", "LDA": "P1, whose arrangement is itself polar"}, "a_b_c_A": {"r²SCAN+rVV10": [4.55, 4.501, 2.957], "PBEsol": [4.561, 4.508, 2.953], "LDA": [4.52, 4.468, 2.931]}, "angles_deg": {"r²SCAN+rVV10": [89.6, 89.5, 88.3], "PBEsol": [89.6, 89.4, 88.1], "LDA": [89.6, 89.5, 88.3]}, "volume_per_formula_unit_A3": {"r²SCAN+rVV10": 30.27, "PBEsol": 30.34, "LDA": 29.58}, "mean_polar_shift_of_Ti_along_a_b_c_A": {"r²SCAN+rVV10": [-0.037, -0.036, 0.042], "PBEsol": [-0.041, -0.04, 0.045], "LDA": [-0.032, -0.03, 0.041]}, "polarisation_of_the_ions'_shifts_by_formal_charges_uC_per_cm2": {"r²SCAN+rVV10": 12.1, "PBEsol": 13.2, "LDA": 11.1}, "as_a_film": {"normal_along_a_b_c": [0.54, -0.01, 0.84], "electrode's_a_c_A": {"r²SCAN+rVV10": [4.466, 3.106], "PBEsol": [4.466, 3.094], "LDA": [4.43, 3.077]}, "strain_of_a_c_that_sets_the_plane_percent": {"r²SCAN+rVV10": [-0.75, 2.58], "PBEsol": [-0.9, 2.48], "LDA": [-0.82, 2.57]}, "mean_stress_in_the_plane_GPa": {"r²SCAN+rVV10": -0.7, "PBEsol": -1.1, "LDA": -0.9}, "energy_over_the_stress-free_cell_meV_per_formula_unit": {"r²SCAN+rVV10": 0.7, "PBEsol": 1.2, "LDA": 0.9}}, "what_explains_them_in_r²SCAN+rVV10": {"by_element": {"Al": {"mean_bond_A": 1.872, "shortest_bond_A": 1.781, "coordination": 5.4, "largest_shift_A": 0.29, "mean_PBEsol_born_charge_along_a_b_c_e": [3.46, 3.43, 3.5]}, "Ti": {"mean_bond_A": 1.926, "shortest_bond_A": 1.751, "coordination": 5.4, "largest_shift_A": 0.43, "mean_PBEsol_born_charge_along_a_b_c_e": [5.26, 5.19, 6.38]}, "O": {"largest_shift_A": 0.28, "mean_PBEsol_born_charge_along_a_b_c_e": [-2.56, -2.53, -3.02]}}, "framework's_bonds": {"ideal": 45, "lost": 0, "new": 0}, "cations_on_the_sites_beside_each_anion_vacancy": ["Al Ti Ti"], "valence_edge": {"over_the_mean_potential_at_the_oxygen_cores_eV": 122.69, "elements'_shares": {"O": 0.98}}, "conduction_edge": {"over_the_mean_potential_at_the_oxygen_cores_eV": 125.26, "elements'_shares": {"Ti": 0.89, "O": 0.09}}}, "changes": {"from": "rutile TiO₂ with 2 Al for Ti and 1 O vacancy in 8 formula units, in the lowest arrangement found, as a (101) film at 0% biaxial strain", "1000 over the static permittivity normal to the film": {"r²SCAN+rVV10": -0.1, "PBEsol": 0.0, "LDA": -0.1, "methods_agree_on_the_sign": "too close to tell"}, "1000 over the mean static permittivity": {"r²SCAN+rVV10": -0.2, "PBEsol": -0.1, "LDA": -0.1, "methods_agree_on_the_sign": "too close to tell"}, "the permittivity between fields of ±1 MV/cm normal to the film": {"r²SCAN+rVV10": 0.3, "PBEsol": 0.1, "LDA": 0.2, "methods_agree_on_the_sign": "too close to tell"}, "the gap, in eV": {"r²SCAN+rVV10": 0.0, "PBEsol": 0.01, "LDA": 0.0, "HSE06": 0.01, "dielectric-dependent hybrid": 0.0, "methods_agree_on_the_sign": "too close to tell"}}, "r²SCAN+rVV10_structure": {"cell_A": [[4.617, 4.565, -0.04], [4.482, -4.435, -0.074], [-4.671, -0.084, -5.857]], "fractional_positions": {"Al": "0.3689 0.8677 0.7350; 0.8749 0.3956 0.7911", "Ti": "0.1056 0.6322 0.2630; 0.3229 0.2535 0.5059; 0.5831 0.1012 0.2031; 0.9821 0.9974 0.9947; 0.7382 0.7511 0.5041; 0.4705 0.4950 0.9908", "O": "0.3704 0.1730 0.7383; 0.3680 0.5658 0.7388; 0.0561 0.7548 0.5055; 0.4504 0.7504 0.5048; 0.1327 0.3209 0.2604; 0.1347 0.9401 0.2609; 0.1912 0.4973 0.9982; 0.8792 0.0815 0.7557; 0.8833 0.6732 0.7554; 0.6064 0.2574 0.5114; 0.6309 0.4246 0.2527; 0.2928 0.9913 0.9788; 0.6848 0.9912 0.9864; 0.6263 0.8270 0.2526; 0.8015 0.5080 0.0122"}}, "notes_on_the_results": {"doubts": ["Since the film keeps the shear of its dopants' order, lengths in its plane differ by up to 1.2% in r²SCAN+rVV10 from those of an unsheared film on that electrode, whose permittivity could differ by tens of percent."]}, "run_times": ["a search with the learned potential PET-MAD, 3 runs (12 to 23 atoms): 31 to 105 s each on 16 vCPUs (AMD EPYC, Intel Xeon).", "a search with the learned potential PET-MAD (23 atoms): 110 s on 32 vCPUs (Intel Xeon).", "PBEsol relaxation in VASP, 11 runs (12 to 23 atoms): 134 to 295 s each on 16 vCPUs (AMD EPYC, Intel Xeon).", "PBEsol forces on displaced atoms in VASP, 16 runs (23 atoms): 608 to 1,470 s each on 16 vCPUs (AMD EPYC, Intel Xeon).", "r²SCAN+rVV10 relaxation in VASP, 3 runs (12 to 23 atoms): 716 to 988 s each on 16 vCPUs (AMD EPYC).", "PBEsol permittivity and Born charges by perturbation theory in VASP, 3 runs (23 atoms): 663 to 1,410 s each on 16 vCPUs (AMD EPYC, Intel Xeon).", "r²SCAN+rVV10 forces on displaced atoms in VASP, 11 runs (23 atoms): 487 to 1,439 s each on 16 vCPUs (AMD EPYC, Intel Xeon).", "r²SCAN+rVV10 relaxation under constant forces in VASP, 2 runs (23 atoms): 1,000 to 1,125 s each on 16 vCPUs (AMD EPYC).", "r²SCAN+rVV10 levels on a fine mesh in VASP (23 atoms): 503 s on 16 vCPUs (AMD EPYC).", "PBEsol relaxation under constant forces in VASP, 2 runs (23 atoms): 245 to 252 s each on 16 vCPUs (AMD EPYC).", "PBEsol levels on a fine mesh in VASP, 3 runs (23 atoms): 214 to 267 s each on 16 vCPUs (AMD EPYC).", "LDA relaxation in VASP, 3 runs (12 to 23 atoms): 231 to 507 s each on 16 vCPUs (AMD EPYC, Intel Xeon).", "LDA forces on displaced atoms in VASP, 5 runs (23 atoms): 158 to 824 s each on 16 vCPUs (AMD EPYC).", "LDA permittivity and Born charges by perturbation theory in VASP (23 atoms): 633 s on 16 vCPUs (AMD EPYC).", "LDA relaxation under constant forces in VASP, 2 runs (23 atoms): 119 to 168 s each on 16 vCPUs (AMD EPYC, Intel Xeon).", "LDA levels on a fine mesh in VASP (23 atoms): 185 s on 16 vCPUs (AMD EPYC).", "HSE06 single point in VASP, 2 runs (23 atoms): 455 to 536 s each on 32 vCPUs (AMD EPYC).", "dielectric-dependent hybrid single point in VASP (23 atoms): 473 s on 32 vCPUs (AMD EPYC)."]}